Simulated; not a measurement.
{"formula": "VF4", "space_group": "P2_1/c", "property": "quasiparticle band gap", "method": {"name": "G₀W₀ from r²SCAN, without phonons or spin–orbit coupling, but for the values that name the coupling", "program": "VASP 6.6.1", "known_error": "In our tests on 16 magnetic insulators of 3d metals, G₀W₀ from r²SCAN missed the measured gap, mostly an optical one, by 0.35 eV on average and by 1.1 at worst, and was usually too narrow. Our tests of G₀W₀ on magnets broadened the response by 0.4 eV, and not by 0.1 as here, and didn't use VASP's spectral method."}, "notes": ["The d orbitals of V are filled as in the ground state, but neither r²SCAN nor G₀W₀ has a U.", "Excitations within a partly filled d shell can absorb light far below this gap.", "VASP gives the quasiparticle levels, in the ground state's magnetic order, and our own scripts extrapolate them in k-points and basis and interpolate them between k-points.", "Coordinates of k are in the reciprocal axes of the conventional cell.", "The remaining notes are on the crystal's structure and ground state.", "r²SCAN+U+rVV10 can choose the wrong magnetic order, or give one to a crystal that really has none.", "A U can give moments to a compound with one d electron that really has none, as it does the metal SrVO₃, and VO₂, whose ions really pair."], "caution": "Some of these results are doubtful; see the notes after them.", "values": {"band_gap_eV": 4.22, "gap_type": "indirect, but nearly direct", "valence_top_at": "zone-boundary point k = (0.5, 0, −0.5)", "conduction_bottom_at": "Γ", "least_direct_gap_eV": 4.27, "least_direct_gap_at": "zone-boundary point k = (0, 0.5, 0.5)", "numerical_error_eV": 0.1, "band_gap_with_spin_orbit_eV": 4.2, "band_gap_in_r²SCAN_eV": 1.54, "quasiparticle_weight_at_valence_top": 0.71, "quasiparticle_weight_at_conduction_bottom": 0.72}, "structure": {"cell": {"a": 5.201, "b": 4.931, "c": 5.333, "beta": 118.1}, "sites": [["V", "2a", 0, 0, 0], ["F", "4e", 0.1055, 0.1879, 0.3516], ["F", "4e", 0.3507, 0.625, 0.6357]], "relaxed_in": "r²SCAN+U+rVV10 (U = 1 eV on V)", "starting_structure": "a measured one from the Crystallography Open Database"}, "ground_state": {"method": "r²SCAN+U+rVV10", "program": "our DFT code", "energy_above_hull_meV_per_atom": 0, "band_gap_eV": 2.12, "magnetic_order": "antiferromagnetic"}, "notes_on_the_results": {"notes": ["Other k-points, in another valley or along a flat band, lie so near an edge in energy that whether the gap is direct is too close to tell.", "By their charge within the atoms' spheres, the states at the top are 76% V d and 15% F p, and those at the bottom 75% V d and 16% F p. In these runs r²SCAN's own gap is 1.54 eV. The electrons' permittivity ε∞, in the RPA on r²SCAN's orbitals, is 2.7 on the finest mesh. The quasiparticles' weights Z are 0.71 at the top and 0.72 at the bottom.", "Convergence: meshes of 8 and 12 k-points, with the screening and the empty bands cut off at 100 eV, put the two edge states 4.32 eV apart. Extrapolating the mesh changes that by +0.03 eV, and extrapolating the basis by −0.13 eV. These steps are numerical, and only their sum is G₀W₀'s gap. The basis's effect was found on a coarse mesh, with cutoffs of up to 400 eV, and carried to these states by a fit on their orbitals. The gap's numerical error is about ±0.10 eV, mostly from the basis.", "With spin–orbit coupling and the spins along c, the gap is 4.20 eV. The shifts are those of like states in self-consistent r²SCAN+U, at the edges' k-points and others near them in energy. That run has a U of 4 eV, starts from the collinear filling of the d orbitals, and tries no other.", "The main G₀W₀ runs broaden the response by 0.1 eV, on 512 frequencies, and find the self-energy by VASP's spectral method, with their GW step on an unpatched build. Those for the basis's effect, of which only the differences are used, broaden it by 0.4 eV, on 128, with the same method and build. The numerical error has no term for either broadening, which can leave the gap too wide where the starting gap is narrow.", "Where a rotation that reverses the spins would have reduced a k-mesh, one spin's starting moments were made 2% larger, so that GW uses no such symmetry.", "The remaining notes are on the crystal's structure and ground state.", "Its volume ends 6% smaller than in the measured structure from which it began. The calculation leaves out thermal and zero-point expansion."]}, "run_times": {"this_property": ["Our DFT code, r²SCAN+U+rVV10 single point with band energies (10 atoms, 300 k-points, bands at 5 k-points, spin-polarised): 12 s on 16 vCPUs (AMD EPYC)."]}}